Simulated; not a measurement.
{"formula": "AgScSe2", "space_group": "R3m", "property": "refractive index and optical absorption", "method": {"name": "r²SCAN by independent particles, moved to HSE06's gap, without excitons, local fields, phonons or spin–orbit coupling", "program": "dft", "known_error": "In our tests on 54 crystals with direct gaps over 1.2 eV, it missed the refractive index measured below the gap by 3% on average, while Abbe numbers were about a quarter too high, and absorption near the edge was often only half the measured."}, "notes": ["The onsets share the error of HSE06's gap. In our tests on 80 compounds of Cu or Ag, HSE06 missed the measured gap by 0.35 eV on average, and was usually too narrow.", "The remaining notes are on the crystal's structure and ground state.", "r²SCAN puts Cu's and Ag's filled d levels too high, so such a compound's gap is typically 0.6 to 1.1 eV too narrow, and can close."], "caution": "Some of these results are doubtful; see the notes after them.", "values": {"refractive_index_at_long_wavelengths": 2.78, "electronic_permittivity": 7.75, "refractive_index_at_589_nm": 3.18, "refractive_index_at_589_nm_by_polarisation": {"across c": 3.17, "along c": 3.21}, "birefringence_at_long_wavelengths": 0.065, "birefringence_at_589_nm": 0.036, "abbe_number": null, "onset_of_direct_absorption_at_1_per_μm_eV": 2.57, "onset_above_band_gap_eV": 0.84, "onset_of_direct_absorption_at_10_per_μm_eV": 2.76, "direct_absorption_at_589_nm_per_μm": 0, "efficiency_of_an_ideal_solar_cell_0.5_μm_thick_by_direct_absorption_percent": 7.1}, "structure": {"cell": {"a": 3.925, "c": 21.397}, "sites": [["Ag", "3a", 0, 0, 0], ["Sc", "3a", 0, 0, 0.1481], ["Se", "3a", 0, 0, 0.407], ["Se", "3a", 0, 0, 0.8811]], "relaxed_in": "r²SCAN", "starting_structure": "a guess, made by putting other elements into another crystal's structure, and relaxing or resizing it with learned potentials"}, "ground_state": {"method": "r²SCAN", "program": "dft", "energy_above_hull_meV_per_atom": 8, "magnetic_order": "none"}, "notes_on_the_results": {"notes": ["Every transition is moved up by 0.61 eV, which makes the least direct gap 2.45 eV, as in HSE06. The band gap in HSE06 is 1.73 eV, and without phonons nothing is absorbed between the two.", "The transition across r²SCAN's least direct gap, at Γ, is weak: its Kane energy 2|p|²/m is 0.22 eV, as a mean over polarisations (0.34 across c and 0.00 along c). That is summed over the 2 transitions within about 0.03 eV of the lowest. The first transition at that point whose mean Kane energy is 1 eV or more lies 0.12 eV higher.", "Some polarisation reaches 1 per μm at 2.56 eV, and at 2.70 eV all of them do, a spread of 0.14 eV. By axis, it is first reached at 2.56 eV across c and 2.70 eV along c.", "Up to 9 eV, the mean ε₂, smoothed by 0.1 eV, has peaks of 15 at 3.2 eV, 10 at 5.5 eV and 4.7 at 8.6 eV.", "The mean index rises by 0.6140 from 656 to 486 nm, for an Abbe number of 3.6, which doesn't count, since the crystal absorbs at or near those wavelengths.", "Sunlight (AM1.5G) offers 21.5 mA/cm² above the band gap of 1.73 eV, of which a film 500 nm thick on a mirror, with no reflection at its front, absorbs 5.5 by direct transitions. With only the radiative loss of a perfect absorber with that gap, a film's efficiency would be 7.1%. With so indirect a gap a real film also absorbs with a phonon's help, as silicon does, and could be far more efficient.", "Spin–orbit coupling, which is left out, narrows the least direct gap by 0.15 eV, and may move the onsets by as much.", "The remaining notes are on the crystal's structure and ground state.", "Another structure of this formula, one from the Materials Project in space group P-3m1, lies 8 meV per atom below the crystal."]}, "run_times": {"this_property": ["HSE06 single point with band energies (4 atoms, 196 k-points, bands at 2 k-points): 22 s on 16 vCPUs (AMD EPYC).", "r²SCAN single point with independent-particle optics (4 atoms, 196 k-points, 55 bands, k·p interpolation between the k-points): 26 s on 4 vCPUs (AMD EPYC).", "r²SCAN single point with independent-particle optics (4 atoms, 196 k-points, 1 k-point for the optics, 13 empty bands): 5 s on 4 vCPUs (AMD EPYC).", "Together these used 7.9 vCPU-minutes."]}}